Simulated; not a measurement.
{"formula": "BaAuNpO6", "space_group": "C2", "property": "refractive index and optical absorption", "method": {"name": "r²SCAN by independent particles, moved to HSE06's gap, without excitons, local fields, phonons or spin–orbit coupling", "program": "dft", "known_error": "In our tests on 54 crystals with direct gaps over 1.2 eV, it missed the refractive index measured below the gap by 3% on average, while Abbe numbers were about a quarter too high, and absorption near the edge was often only half the measured."}, "notes": ["If this gap lies between the filled and the empty d levels of Au, excitations within that shell can absorb light far below it.", "The onsets share the error of HSE06's gap. In our three tests on gaps that end in an empty f level, HSE06 without spin–orbit coupling lay 0 to 1.1 eV above the measured optical gap.", "Coordinates of k are in the reciprocal axes of the conventional cell.", "The remaining notes are on the crystal's structure and ground state.", "Where empty 5f levels set the gap, that in r²SCAN can be far narrower than a hybrid functional's, and we haven't tested it against measurement.", "With spin–orbit coupling a gap in r²SCAN is usually too narrow, so it needn't be nearer the real one than the gap without."], "caution": "Some of these results are doubtful; see the notes after them.", "values": {"refractive_index_at_long_wavelengths": 2.11, "electronic_permittivity": 4.47, "refractive_index_at_589_nm": 2.23, "refractive_index_at_589_nm_by_polarisation": {"at 15° from c": 2.06, "at 20° from a": 2.29, "along b": 2.33}, "birefringence_at_long_wavelengths": 0.244, "birefringence_at_589_nm": 0.268, "abbe_number": null, "onset_of_direct_absorption_at_1_per_μm_eV": 2.67, "onset_above_band_gap_eV": 0.13, "onset_of_direct_absorption_at_10_per_μm_eV": 3.2, "direct_absorption_at_589_nm_per_μm": 0, "efficiency_of_an_ideal_solar_cell_0.5_μm_thick_by_direct_absorption_percent": 8.9}, "structure": {"cell": {"a": 6.091, "b": 9.087, "c": 5.673, "beta": 95.1}, "sites": [["Ba", "2a", 0, 0, 0], ["Au", "2b", 0, 0.704, 0.5], ["Np", "2b", 0, 0.3661, 0.5], ["O", "4c", 0.1182, 0.239, 0.7397], ["O", "4c", 0.1335, 0.5358, 0.7003], ["O", "4c", 0.189, 0.8555, 0.6686]], "relaxed_in": "r²SCAN", "starting_structure": "a calculated one from the Alexandria database"}, "ground_state": {"method": "r²SCAN", "program": "dft", "energy_above_hull_meV_per_atom": 162, "magnetic_order": "none"}, "notes_on_the_results": {"notes": ["Every transition is moved up by 1.60 eV, which makes the least direct gap 2.56 eV, as in HSE06. That is also its band gap, to within 0.02 eV.", "The transition across r²SCAN's least direct gap, at a point near k = (0.12, 0, 0.43), is forbidden or nearly so: its Kane energy 2|p|²/m is under 0.01 eV. No transition at that point up to 3.0 eV higher has a mean Kane energy of 1 eV.", "Some polarisation reaches 1 per μm at 2.63 eV, and at 3.19 eV all of them do, a spread of 0.56 eV. The first polarisation lies perpendicular to the bc plane and the last nearly perpendicular to the ab plane, 77° apart. In between, the strongest absorption falls back to 2.0 per μm, at 3.12 eV.", "Up to 10 eV, the mean ε₂, smoothed by 0.1 eV, has 5 peaks, of which the lowest in energy and the most prominent are 2.5 at 4.0 eV, 3.6 at 5.3 eV, 5.7 at 7.5 eV and 5.3 at 9.3 eV.", "The mean index rises by 0.1333 from 656 to 486 nm, for an Abbe number of 9.2, which doesn't count, since the crystal absorbs at or near those wavelengths.", "Sunlight (AM1.5G) offers 5.6 mA/cm² above the band gap of 2.55 eV, of which a film 500 nm thick on a mirror, with no reflection at its front, absorbs 4.3. With only the radiative loss of a perfect absorber with that gap, a film's efficiency would be 8.9%. That is as uncertain as the absorption near the edge.", "The shift exceeds the gap that it corrects, so the strength of the absorption near the edge is uncertain. With an empty 5f shell, the real absorption can begin far under HSE06's gap. UO₃'s begins about 1 eV under it (Wei et al., Chem. Sci. 16, 6744, 2025), and uranyl salts absorb from 2.5 eV (Skrodzki et al., Sci. Rep. 8, 11629, 2018), though our HSE06 gives UO₂F₂ a gap of 5.0 eV. If p, d or f levels of Au and Np form a band edge, spin–orbit coupling mixes them, which can brighten a weak or forbidden transition, though not one that parity forbids, and can shrink the spread between polarisations. r²SCAN misplaces the f levels of Np, so the transitions from or to them are unreliable.", "Spin–orbit coupling, which is left out, narrows the least direct gap by 0.30 eV, and may move the onsets by as much. A solar cell's efficiency could be far from this one."]}, "run_times": {"this_property": ["HSE06 single point with band energies (9 atoms, 5×5×5 k-mesh, bands at 7 k-points): 2.1 min on 16 vCPUs (Intel Xeon).", "r²SCAN single point with independent-particle optics, 2 runs (9 atoms, 216 k-points): 95 s (1 k-point for the optics, 30 empty bands) and 18 min (49 empty bands, k·p interpolation between the k-points) on 4 vCPUs (Intel Xeon).", "Together these used 1.8 vCPU-hours."]}}